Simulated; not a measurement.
{"formula": "Mg2NbN3", "space_group": "C2/m", "property": "band gap under pressure", "method": {"name": "r²SCAN, from cells of slightly less and more volume with the shape and atoms relaxed, at 0 K", "program": "dft", "known_error": "In our tests of r²SCAN on nine mostly stiff crystals without moments, the gap's dE/d ln V was on average 1.0 eV from the measured one and its dE/dP 7 meV per GPa, though a soft crystal's error per GPa can be many times that."}, "notes": ["The remaining notes are on the crystal's structure and ground state.", "The gap in r²SCAN is typically 20 to 30% too narrow, by our tests."], "caution": "Some of these results are doubtful; see the notes after them.", "structure": {"cell": {"a": 5.356, "b": 9.261, "c": 5.347, "beta": 109.67}, "sites": [["Mg", "2a", 0, 0, 0], ["Mg", "2d", 0, 0.5, 0.5], ["Mg", "4g", 0, 0.3368, 0], ["Nb", "4h", 0, 0.1682, 0.5], ["N", "4i", 0.2322, 0, 0.7388], ["N", "8j", 0.2484, 0.1738, 0.2666]], "relaxed_in": "r²SCAN", "starting_structure": "a calculated one from the Materials Project"}, "values": {"gap_slope_with_pressure_meV_per_GPa": -4.9, "gap_slope_with_log_volume_eV": 0.96, "least_direct_gap_slope_with_log_volume_eV": 0.29, "hydrostatic_bulk_modulus_GPa": 195}, "ground_state": {"method": "r²SCAN", "program": "dft", "energy_above_hull_meV_per_atom": 17, "band_gap_eV": 1.19, "magnetic_order": "none"}, "notes_on_the_results": {"notes": ["With 2% less and more volume (steps of 0.02 in ln V), and the shape and atoms relaxed, the pressure changes by +4.08 and −3.74 GPa, which is a bulk modulus of 195 GPa. Each 1% of volume changes a by 0.32%, b by 0.31% and c by 0.38%, and the angles too.", "The r²SCAN gap changes by −20 meV when squeezed and by +18 meV when stretched, so dE/d ln V is 0.96 eV and dE/dP is −4.9 meV per GPa.", "The least direct gap changes by −6 meV when squeezed and by +5 meV when stretched, so its dE/d ln V is 0.29 eV and its dE/dP is −1.5 meV per GPa.", "Its elastic constants didn't settle whether the structure is mechanically stable, and these results are for it with its symmetry kept.", "A slope of under 1 eV in the volume is within the method's error, so even its sign is unsure.", "The remaining notes are on the crystal's structure and ground state.", "The crystal lies 17 meV per atom above another structure of this formula, one from the Materials Project in space group C2/c."]}, "run_times": {"this_property": ["r²SCAN relaxation in a fixed cell, 7 runs (12 atoms, 288 k-points): from 7 s (1 step) to 12 s (4 steps) on 16 vCPUs (AMD EPYC), summing to 69 s.", "r²SCAN single point with band energies, 3 runs (12 atoms): from 13 s (80 k-points, bands at 76 k-points) to 13 s (84 k-points, bands at 72 k-points) on 4 vCPUs (AMD EPYC), summing to 39 s.", "Together these used 21 vCPU-minutes."]}}